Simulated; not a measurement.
{"formula": "Ta2VF12", "space_group": "P-1", "property": "relaxed structure and formation energy", "method": {"name": "r²SCAN+U+rVV10 (U = 1 eV on V)", "program": "dft", "known_error": "On oxides and halides with a U in our tests, it missed measured formation enthalpies by 0.03 eV per atom and volumes by 2% on average; but in 131 F-rich crystals, r²SCAN+rVV10, mostly without a U, made every volume smaller than the measured one, by 6% on average. Its competing phases and elements may have used any of our builds. Put on one zero, their energies agreed within 0.13 meV per atom in nine of ten, but about one magnetic run in fifty ended in another state."}, "notes": ["DFT took every step of the relaxation. No distortion of lower symmetry was looked for, except any that an order of spins or orbitals brings, so the crystal may be unstable against one.", "The values with spin–orbit coupling rest on a further run, with no atom moved and the spins started along c. All the others leave it out.", "The hull is built from a list of measured and predicted phases of these elements, in the same method. Most of those were relaxed by a learned potential and then loosely by DFT, which in a few left the potential's cell as it was.", "The energies of the metals with a U, and of O₂, F₂ and Cl₂, each have a shift that is fitted to measured formation enthalpies.", "In our tests on fluorides of Cr and Co, the method favoured the metal's higher valence by about 0.2 eV per metal atom, which bears on the energy above the hull.", "A label such as F1 counts that element's sites, in the structure's order.", "The formation energy is relative to bcc Ta, V's fitted energy and F₂'s fitted energy.", "Our list of phases has no other structure of this formula, so none was compared.", "In our tests on five chlorides and bromides, the gap in r²SCAN with a U was up to 1.5 eV too narrow. We have tested no fluoride, whose gap may be several eV too narrow.", "With spin–orbit coupling a gap in r²SCAN+U+rVV10 is usually too narrow, so it needn't be nearer the real one than the gap without.", "r²SCAN+U+rVV10 can choose the wrong magnetic order, or give one to a crystal that really has none."], "caution": "Some of these results are doubtful; see the notes after them.", "values": {"formation_energy_eV_per_atom": -3.408, "energy_above_hull_meV_per_atom": 0, "band_gap_eV": 2.05, "gap_is_direct": false, "least_direct_gap_eV": 2.08, "density_g_per_cm3": 5.3, "volume_Å3_per_atom": 13.38, "magnetic_order": "ferromagnetic", "kind_of_order_is_decided_in_this_method": false, "net_moment_μB_per_formula_unit": 3.0, "formation_energy_with_spin_orbit_eV_per_atom": -3.406, "band_gap_with_spin_orbit_eV": 1.95, "dimensions_of_bonding": 2, "is_polar": false, "nearest_neighbours_Å": {"Ta–F": 1.85, "V–F": 2.06}, "neighbours": {"Ta": "6 F at 1.85 to 1.99 Å [TaF₆ octahedron, angles 82 to 98°]", "V": "6 F (2 at 2.06 and 4 at 2.07 Å) [VF₆ octahedron]", "F1, F5 and F6": "1 Ta at 1.85 Å", "F2, F3 and F4": "1 Ta at 1.96 to 1.99 Å and 1 V at 2.06 to 2.07 Å (Ta–F–V 137 to 146°)"}, "shortest_distances_of_other_pairs_Å": {"Ta–V": 3.78}, "lowest_mixture_of_other_formulas": [{"formula": "TaF5", "space_group": "C2/m", "share_of_atoms": 0.8, "formation_energy_eV_per_atom": -3.463, "structure_is_from": "the Materials Project"}, {"formula": "VF2", "space_group": "P4_2/mnm", "share_of_atoms": 0.2, "formation_energy_eV_per_atom": -2.994, "structure_is_from": "the Materials Project"}], "energy_above_that_mixture_meV_per_atom": -38}, "structure": {"cell": {"a": 4.986, "b": 5.422, "c": 8.702, "alpha": 74.42, "beta": 90.01, "gamma": 63.45}, "sites": [["Ta", "2i", 0.2603, 0.517, 0.7269], ["V", "1a", 0, 0, 0], ["F", "2i", 0.0293, 0.2628, 0.4528], ["F", "2i", 0.0066, 0.7367, 0.8653], ["F", "2i", 0.0675, 0.2681, 0.8019], ["F", "2i", 0.4597, 0.7391, 0.0691], ["F", "2i", 0.4499, 0.7475, 0.7087], ["F", "2i", 0.5358, 0.2652, 0.6283]], "relaxed_in": "r²SCAN+U+rVV10 (U = 1 eV on V)", "before_relaxation": {"source": "a guess, made by putting other elements into another crystal's structure, and relaxing or resizing it with learned potentials", "space_group": "P-1", "cell": {"a": 5.359, "b": 5.437, "c": 9.403, "alpha": 73.31, "beta": 87.47, "gamma": 62.14}, "sites": [["Ta", "2i", 0.2794, 0.5056, 0.7355], ["V", "1a", 0, 0, 0], ["F", "2i", 0.0289, 0.2488, 0.4078], ["F", "2i", 0.0688, 0.7181, 0.8785], ["F", "2i", 0.1181, 0.2439, 0.8279], ["F", "2i", 0.4146, 0.7556, 0.095], ["F", "2i", 0.4526, 0.7409, 0.6933], ["F", "2i", 0.4998, 0.2672, 0.6227]]}}, "notes_on_the_results": {"notes": ["Another state ties with parallel spins, which are shown by convention.", "The lowest orders that were compared lie within 1 meV per magnetic atom of each other, so in this method the crystal would order only below about 10 K, if at all, unless other pairs of spins couple more strongly.", "The crystal's relaxation moved far from the starting structure.", "Through its 6 F, Ta shares corners with 3 V. Through its 6 F, V shares corners with 6 Ta.", "The strongest bonds, judged by their lengths, form layers, and the shortest contact between those is F–F at 2.78 Å.", "The magnetic order is undecided, since the lowest states are too close to rank with confidence.", "The gap depends on the order: in r²SCAN+U+rVV10 and on the same k-points, another state, with opposed spins and no net moment, has a gap that is 0.06 eV wider.", "Occupations of the d shells' natural orbitals, out of 1 for each spin, with U = 1 eV on V: V, majority 0.99 × 2, 0.98, 0.11, 0.10 and minority 0.09 × 2, 0.03 × 3.", "The band gap runs from the top of the valence bands at the zone-boundary point k = (0, 0.5, 0.5) in the majority spin to the bottom of the conduction bands at the zone-boundary point k = (0.5, 0, 0) in the other. The least direct gap within one spin lies at the zone-boundary point k = (0, 0.5, 0). Here k is in the reciprocal axes of the conventional cell."]}, "run_times": {"relaxation_and_ground_state": ["The learned potential PET-OMat, first guess at the structure, which DFT may not use (15 atoms): 10 s on 4 vCPUs (Intel Xeon).", "r²SCAN+U+rVV10 single point, 35 runs (spin-polarised): from 7 s (15 atoms, 72 k-points, light settings) to 25 s (30 atoms, 72 k-points, light settings) on 16 vCPUs, summing to 7.5 min.", "r²SCAN+U+rVV10 single point, 2 runs (15 atoms, 60 k-points, light settings): 14 to 16 s each on 4 vCPUs (AMD EPYC).", "r²SCAN+U+rVV10 relaxation, 10 runs (spin-polarised): from 8 s (15 atoms, 32 k-points, 2 steps) to 46 s (30 atoms, 112 k-points, 2 steps) on 16 vCPUs (AMD EPYC), summing to 4.2 min.", "r²SCAN+U+rVV10 single point with band energies, 4 runs (15 atoms, spin-polarised): from 12 s (32 k-points, bands at 18 k-points) to 37 s (240 k-points, bands at 180 k-points) on 16 vCPUs (AMD EPYC), summing to 96 s.", "r²SCAN+U+rVV10+SOC single point with band energies, 2 runs (15 atoms, 32 k-points): 57 s (bands at 18 k-points) and 5.4 min (with a search for the band edges over many further k-points) on 16 vCPUs (AMD EPYC).", "Together these used 5.3 vCPU-hours."]}}